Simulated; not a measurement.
{"formula": "BaCaRu2Si2", "space_group": "P4mm", "property": "plasma frequency and Fermi velocity", "method": {"name": "r²SCAN", "program": "The DFT code and BoltzTraP2 26.3.1", "known_error": "In our tests on 28 metals, its plasma frequencies missed the measured ones by 13% in the median and were mostly too high, most of all in the magnets Fe and FeSn, at 1.7 and 2.6 times the measured."}, "notes": ["BoltzTraP2 interpolated the bands from 147 irreducible k-points. The sums over the Fermi surface are at 300 K, without spin–orbit coupling. The plasma frequency is Drude's, unscreened. All electrons are taken to have one mean free path λ, which isn't calculated. Correlations that make electrons heavier are left out."], "structure": {"cell": {"a": 4.281, "c": 7.671}, "sites": [["Ba", "1a", 0, 0, 0], ["Ca", "1b", 0.5, 0.5, 0.3879], ["Ru", "2c", 0.5, 0, 0.6598], ["Si", "1a", 0, 0, 0.5241], ["Si", "1b", 0.5, 0.5, 0.8011]], "relaxed_in": "r²SCAN", "starting_structure": "a calculated one from the Open Quantum Materials Database"}, "values": {"plasma_frequency_eV": 2.38, "rms_fermi_velocity_1e5_m_per_s": 3.19, "resistivity_times_mean_free_path_1e-16_ohm_m2": 29.1, "lowest_plasma_frequency_eV": 2.37, "highest_plasma_frequency_eV": 2.39, "resistivity_times_mean_free_path_along_best_axis_1e-16_ohm_m2": 27.5, "resistivity_times_mean_free_path_along_worst_axis_1e-16_ohm_m2": 30.0}, "ground_state": {"method": "r²SCAN", "program": "dft", "energy_above_hull_meV_per_atom": 23, "magnetic_order": "none"}, "notes_on_the_results": {"notes": ["The plasma frequency is 2.37 eV in the ab plane and 2.39 along c, with a root mean square of 2.38. On their own k-mesh, these sums have 0.50 states per eV and atom at the Fermi level.", "The resistivity times λ is 30.0 × 10⁻¹⁶ Ω m² in the ab plane and 27.5 along c, with a harmonic mean of 29.1."]}, "run_times": {"this_property": ["r²SCAN single point with band energies, 2 runs (6 atoms, 300 k-points): 13 s (bands at 147 k-points) and 15 s (bands at 65 k-points) on 4 vCPUs (AMD EPYC).", "r²SCAN single point with band energies (6 atoms, 300 k-points, bands at 320 k-points): 11 s on 16 vCPUs (AMD EPYC).", "BoltzTraP2, band interpolation and Boltzmann transport, 2 runs (6 atoms, 6 bands): 4 s (65 irreducible k-points) and 4 s (147 irreducible k-points) on 4 vCPUs (AMD EPYC).", "Together these used 5.3 vCPU-minutes."]}}